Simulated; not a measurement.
{"formula": "BN", "space_group": "P6_3/mmc", "property": "point defect", "of": {"defect": "Si on B's site"}, "method": {"name": "HSE06 supercell at one k-point, with the atoms held where r²SCAN+rVV10 left them after a search in PBEsol, and corrected for its size", "program": "VASP 6.6.1, with our DFT code for the band gap and the permittivities, and pydefect 0.10.1 for the correction"}, "notes": ["Charges from +1 to −1 were calculated, in a supercell of 96 atoms whose images lie 10.0 Å apart. There, at one mean-value k-point, away from Γ, VASP relaxed nine defect structures with PBEsol, and then, with r²SCAN+rVV10, the best at each charge that the defect held. A relaxation stops, often at its first step in the second functional, once it is predicted to gain under 4 meV more in the first or 8 meV in the second, and that gain is counted. One that runs out of steps may have up to 50 meV left. The size correction (after Kumagai and Oba) uses a static permittivity of 3.0 to 6.3 by axis.", "Only the nearest neighbours are listed, so longer bonds may be left out.", "The remaining notes are on the crystal's structure and ground state.", "A crystal with this formula and space group has been made, but this one began from another, predicted structure, and needn't have the same arrangement of atoms.", "The gap in r²SCAN+rVV10 is typically 20 to 30% too narrow, by our tests."], "caution": "Some of these results are doubtful; see the notes after them.", "values": {"host_band_gap_eV": 4.87, "stable_charges": [1, 0, -1], "transition_levels": [{"charges": "+1/0", "above_valence_band_eV": 2.51, "below_conduction_band_eV": 2.36}, {"charges": "0/-1", "above_valence_band_eV": 3.12, "below_conduction_band_eV": 1.75}]}, "measured": ["Measured on BN (h-BN, P63/mmc): defect level below the conduction band 1.2 eV (film, for Si, donor, approximate, measured above 700 K, temperature-dependent resistivity).", "Measured on BN (hexagonal, P63/mmc): defect level below the conduction band 1.2 eV (film, for Si, donor, measured above 700 K, temperature-dependent resistivity)."], "structure": {"cell": {"a": 2.5, "c": 6.587}, "sites": [["B", "2b", 0, 0, 0.25], ["N", "2c", "1/3", "2/3", 0.25]], "relaxed_in": "r²SCAN+rVV10", "starting_structure": "a calculated one from the Alexandria database"}, "ground_state": {"method": "r²SCAN+rVV10", "program": "our DFT code", "energy_above_hull_meV_per_atom": 0, "magnetic_order": "none"}, "notes_on_the_results": {"notes": ["The perfect crystal gains by a distortion that a defect or a carrier set off in another calculation, so it is probably unstable at 0 K, and these numbers are for the undistorted form.", "VASP then ran HSE06 on three of the defect's structures and on the perfect cell, with the atoms held. Those are the states that were stable in r²SCAN or might become so, and the hybrid hasn't tested any other charge. The valence-band top is the perfect cell's highest level, moved by r²SCAN's step from its k-point to the true top, and the gap of 4.9 eV is HSE06's by our DFT code.", "As the Fermi level rises through the gap, the defect's charge goes from +1 to 0, then −1. (+1/0) lies 2.51 eV above the valence-band top and 2.36 eV below the conduction-band bottom. (0/−1) lies 3.12 eV above the valence-band top and 1.75 eV below the conduction-band bottom.", "Counting from the valence-band top, the study from r²SCAN+rVV10's energies, in the same gap, has (+1/0) at 2.47 eV; (0/−1) at 3.18 eV.", "At a charge of +1, it has 3 N at 1.62 Å, where B had 3 N at 1.44 Å, and lies 0.6 Å off the site. At a charge of 0, with one unpaired electron and 33% of the atoms' spin on one Si, it has 3 N at 1.67 Å, where B had 3 N at 1.44 Å, and lies 0.8 Å off the site. At a charge of −1, it has 3 N at 1.71 Å and 1 B at 2.03 Å, where B had 3 N at 1.44 Å, and lies 0.8 Å off the site.", "HSE06 often makes so wide a gap too narrow, by a few tenths of an eV or, in the widest, by over 2 eV, so levels may lie further from one edge or both than is given, and one just inside the true gap may be missed."], "on_the_method": {"known_error": "Twenty donors' levels were 0.13 eV from measured ones on average, but the eight deeper than 0.1 eV were 0.3 off and the worst 1.2."}}, "run_times": {"this_property": ["Our DFT code, r²SCAN single point, 2 runs (4 atoms): 3 s (324 k-points) and 4 s (1,350 k-points) on 4 vCPUs (AMD EPYC).", "Our DFT code, r²SCAN single point with band energies, 4 runs (4 atoms, 324 k-points): from 3 s (bands at 15 k-points) to 5 s (bands at 158 k-points) on 4 vCPUs (AMD EPYC), summing to 15 s.", "Our DFT code, HSE06 single point with band energies (4 atoms, 192 k-points, bands at 5 k-points): 9 s on 16 vCPUs (AMD EPYC).", "Our DFT code, r²SCAN single point with band energies (4 atoms, 720 k-points, bands at 4 k-points): 4 s on 4 vCPUs (AMD EPYC).", "Our DFT code, r²SCAN DFPT Γ-point phonons, permittivity and Born charges with their ground state (4 atoms, 324 k-points, further k-points of its own for the field's response): 11 s on 4 vCPUs (AMD EPYC).", "pydefect, finite-size charge corrections, 9 runs: 2 to 4 s each on 4 vCPUs (AMD EPYC), summing to 32 s.", "Its runs, timed or not, include those on the perfect crystal, and the semilocal search for the defect's structures."]}}